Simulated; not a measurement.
{"formula": "Hf3ZrO8", "space_group": "I-42m", "property": "infrared spectrum", "method": {"name": "r²SCAN, from the harmonic vibrations at Γ and the Born charges", "program": "dft", "known_error": "In our tests of r²SCAN on 200 measured infrared and Raman lines of 41 crystals, half of the frequencies were within 1.6% and nine in ten within 7%, soft ones worst, but no intensity was compared with a measurement."}, "notes": ["By symmetry, the optical modes are 4A1 + 3B1, seen in Raman spectra alone; 6B2 + 9E, seen in both Raman and infrared spectra; and 2A2, seen in neither.", "Only a few kinds of bond are examined in naming a mode's motion, so it may also stretch others.", "The lines are at their harmonic, transverse frequencies. Stability away from Γ wasn't calculated. Intensities are areas, averaged over directions and for a mole of the formula as it's written. A relative one has the largest as 100, and is null where symmetry forbids the line. Brackets give the direction of the field that is absorbed. Only the main shares of the kinetic energy are given.", "The values leave out spin–orbit coupling.", "The remaining notes are on the crystal's structure and ground state.", "The gap in r²SCAN is typically 20 to 30% too narrow, by our tests."], "values": {"infrared_active_lines": 15, "strongest_line_cm-1": 458, "its_intensity_km_per_mol": 6000, "total_intensity_km_per_mol": 13169, "highest_polar_longitudinal_frequency_cm-1": 730, "lines": [{"frequency_cm-1": 55, "symmetry": "B1", "relative_intensity": null, "raman_active": true, "kinetic_energy": "Hf 83%, O 17%"}, {"frequency_cm-1": 70, "symmetry": "E (⊥ c)", "relative_intensity": 50, "raman_active": true, "kinetic_energy": "O 89%", "motion": "stretches Hf–O"}, {"frequency_cm-1": 78, "symmetry": "B2 (∥ c)", "relative_intensity": 0, "raman_active": true, "kinetic_energy": "Hf 50%, Zr 31%, O 19%"}, {"frequency_cm-1": 108, "symmetry": "E (⊥ c)", "relative_intensity": 1, "raman_active": true, "kinetic_energy": "Hf 83%"}, {"frequency_cm-1": 136, "symmetry": "A2", "relative_intensity": null, "raman_active": false, "kinetic_energy": "O 100%", "motion": "stretches Hf–O"}, {"frequency_cm-1": 152, "symmetry": "A1", "relative_intensity": null, "raman_active": true, "kinetic_energy": "O 100%"}, {"frequency_cm-1": 182, "symmetry": "E (⊥ c)", "relative_intensity": 0, "raman_active": true, "kinetic_energy": "Hf 95%"}, {"frequency_cm-1": 225, "symmetry": "E (⊥ c)", "relative_intensity": 0, "raman_active": true, "kinetic_energy": "Zr 65%, Hf 26%"}, {"frequency_cm-1": 241, "symmetry": "B2 (∥ c)", "relative_intensity": 2, "raman_active": true, "kinetic_energy": "Hf 62%, Zr 22%, O 16%"}, {"frequency_cm-1": 289, "symmetry": "B1", "relative_intensity": null, "raman_active": true, "kinetic_energy": "O 84%, Hf 16%"}, {"frequency_cm-1": 301, "symmetry": "B2 (∥ c)", "relative_intensity": 0, "raman_active": true, "kinetic_energy": "O 73%, Zr 23%"}, {"frequency_cm-1": 310, "symmetry": "A1", "relative_intensity": null, "raman_active": true, "kinetic_energy": "O 100%", "motion": "stretches Hf–O"}, {"frequency_cm-1": 325, "symmetry": "B2 (∥ c)", "relative_intensity": 55, "raman_active": true, "kinetic_energy": "O 80%", "motion": "stretches Hf–O"}, {"frequency_cm-1": 445, "symmetry": "E (⊥ c)", "relative_intensity": 0, "raman_active": true, "kinetic_energy": "O 99%"}, {"frequency_cm-1": 458, "symmetry": "E (⊥ c)", "relative_intensity": 100, "raman_active": true, "kinetic_energy": "O 92%", "motion": "stretches Hf–O"}, {"frequency_cm-1": 471, "symmetry": "E (⊥ c)", "relative_intensity": 9, "raman_active": true, "kinetic_energy": "O 95%", "motion": "stretches Hf–O"}, {"frequency_cm-1": 482, "symmetry": "E (⊥ c)", "relative_intensity": 0, "raman_active": true, "kinetic_energy": "O 92%"}, {"frequency_cm-1": 601, "symmetry": "B2 (∥ c)", "relative_intensity": 0, "raman_active": true, "kinetic_energy": "O 95%"}, {"frequency_cm-1": 619, "symmetry": "B2 (∥ c)", "relative_intensity": 0, "raman_active": true, "kinetic_energy": "O 100%"}, {"frequency_cm-1": 624, "symmetry": "B1", "relative_intensity": null, "raman_active": true, "kinetic_energy": "O 100%", "motion": "stretches Hf–O"}, {"frequency_cm-1": 658, "symmetry": "A1", "relative_intensity": null, "raman_active": true, "kinetic_energy": "O 100%", "motion": "stretches Hf–O"}, {"frequency_cm-1": 668, "symmetry": "E (⊥ c)", "relative_intensity": 0, "raman_active": true, "kinetic_energy": "O 99%", "motion": "stretches Hf–O"}, {"frequency_cm-1": 716, "symmetry": "A1", "relative_intensity": null, "raman_active": true, "kinetic_energy": "O 100%"}, {"frequency_cm-1": 718, "symmetry": "A2", "relative_intensity": null, "raman_active": false, "kinetic_energy": "O 100%", "motion": "stretches Hf–O"}]}, "structure": {"cell": {"a": 5.067, "c": 10.419}, "sites": [["Hf", "2a", 0, 0, 0], ["Hf", "4d", 0, 0.5, 0.25], ["Zr", "2b", 0, 0, 0.5], ["O", "8i", 0.2487, 0.2487, 0.0985], ["O", "8i", 0.2498, 0.2498, 0.3478]], "relaxed_in": "r²SCAN", "starting_structure": "an ordered model of a disordered alloy, made by putting other elements into a structure from the Materials Project or the Crystallography Open Database and relaxing it with the learned potential PET-OMat"}, "ground_state": {"method": "r²SCAN", "program": "dft", "energy_above_hull_meV_per_atom": 43, "magnetic_order": "none"}, "notes_on_the_results": {"notes": ["The Born charges, as means over directions and each element's atoms, are 5.29 for Hf, 5.36 for Zr and −2.66 for O. A line's dipole needn't follow from the mean Born charges, since their principal values run from −3.53 to −2.06 for O."]}, "run_times": {"this_property": ["r²SCAN DFPT Γ-point phonons, permittivity and Born charges with their ground state (12 atoms, 75 k-points, further k-points of its own for the field's response): 20 s on 16 vCPUs (AMD EPYC)."]}}